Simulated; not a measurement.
{"material": "amorphous SiO₂/largely crystalline HfO₂ with an oxide layer of 75% Tc and 25% Be", "family": "dipole layers between amorphous silica and largely crystalline hafnia", "design": {"dopant": "Be", "codopant": "Tc", "share": 75}, "added_cations_1e14_per_cm2": {"Be": 1.81, "Tc": 5.44}, "method": "Learned potentials made this structure. NEP89 quenched the two films, and PET-MAD relaxed them, and then, with every mass set to 25 u, melted the middle of the stack at 5000 K, held it at 3200 K for 4.5 ps, cooled it to 1400 K in 9 ps and then to 100 K, and relaxed it. r²SCAN at 500 eV (PAW, Γ point, dipole correction) then relaxed it for up to 12 steps, towards 0.12 eV/Å. Atoms tagged 0 stayed where the potentials put them, and those tagged 2 moved as one body. The undoped stacks' and crystalline oxides' values were calculated beforehand in the DFT code, with the same PAW files. A threshold shift is the vacuum step of a blank, which is the same stack with a layer of HfO₂, less this stack's. In trials with Tc alone, no chain of bonds joined the silica to the hafnia in 8 of 11 cells. The shift of such a cell is that of two separate faces with the oxide between them, and not of a bonded gate stack.", "check_against_measurements": "This method missed its check: for six elements, differences between mean shifts were 0.32 V off, where 0.25 was allowed and predicting no change gives 0.44. That supports a large change's direction, and not its size. The other quantities are unchecked. No measured shift was compared for Be. No measured shift was compared for Tc.", "limits": "There is no silicon channel, gate metal or fixed charge, and the layer was put at the interface by hand. The potentials have no explicit long-range electrostatics. PET-MAD's energies favour large dipoles more than r²SCAN's do, so it probably exaggerates differences between layers. The slab's free faces can set its gap. The melt's height is fixed by an assumed volume for each oxide, which the added thickness mostly repeats.", "note": "This is one small glass. Its step scatters from glass to glass by 0.6 to 1.2 V, depending on the layer, so only the mean of many is a prediction. A state's shares are as the DFT code divides it among the atoms, and another division would give other shares.", "zero_of_the_shifts": "The blank only adds HfO₂ to HfO₂, which should shift nothing, yet its vacuum step lies 0.26 ± 0.05 V from that of the stack with no layer, for an unknown cause. So the zero of these shifts is unsure by about that much, and those from the blank were mostly more negative than the measured ones.", "r2SCAN": {"vacuum_step_hafnia_less_silica_eV": -1.724, "slab_gap_eV": 1.651, "highest_filled_state_shares": {"O": 0.95, "Si": 0.0, "Hf": 0.05, "Tc": 0.0, "Be": 0.0}, "lowest_empty_state_shares": {"O": 0.47, "Si": 0.0, "Hf": 0.02, "Tc": 0.51, "Be": 0.0}, "threshold_shift_V": 0.633, "largest_force_left_eV_per_angstrom": 0.571, "dopants": {"Be": {"effective_coordination_number": 2.98, "oxygen_bond_angstrom": 1.552, "share_of_its_oxygens_on_Si": 0.0, "share_of_its_oxygens_on_Hf": 0.83}, "Tc": {"effective_coordination_number": 3.94, "oxygen_bond_angstrom": 1.728, "share_of_its_oxygens_on_Si": 0.0, "share_of_its_oxygens_on_Hf": 0.5}}, "Si_O_Si_bridges": 48, "oxygens_on_one_Si": 0, "O_O_bonds": 0}, "structure_from_the_learned_potentials": {"cell_angstrom": [10.5, 10.5, 31.0], "elements": "O O O Si O O Si Si O O O O O O Si O O Si Si O O O Si O O Si Si Si Si O O O Si Si O O O O O O O O O Si O Si O O O O O O Si Si Si O Si O Si O Si O O Si O Si Si O O O O O O O Hf Hf O O O Hf O O O Hf O Hf Hf O O O O Hf O Hf O O Hf O Hf O Hf O O Hf O Hf O O O O O O Hf O O O O Hf Hf Hf O O O O O Hf O Hf O O O Hf Hf Hf O O Hf O Hf O O O O O O Tc O O O O O O O Tc O Tc O O O O O O Tc O O Tc Be O O O O Be Tc O O", "tags": "0101010001001100011110011111000000101000011100110011001110000000111100112121111221111222211111112111122221221222211122112221111212112112212211211111111111111111111111111111111", "positions_angstrom": [[1.491, 1.993, 8.634], [2.257, 4.131, 10.024], [9.067, 2.102, 5.128], [4.643, 9.293, 11.556], [9.126, 8.83, 7.286], [2.641, 5.709, 12.028], [10.117, 4.784, 8.01], [3.852, 3.66, 6.297], [1.049, 8.034, 7.352], [4.731, 8.823, 10.002], [8.272, 7.332, 5.285], [5.706, 0.946, 7.855], [7.369, 2.149, 9.565], [0.366, 10.103, 8.88], [5.2, 6.271, 6.912], [8.322, 10.027, 5.09], [3.523, 3.583, 7.857], [0.708, 0.975, 9.64], [2.1, 4.22, 11.63], [0.518, 4.214, 11.994], [8.816, 8.83, 11.552], [2.605, 4.09, 5.385], [10.39, 8.672, 8.288], [1.676, 0.738, 10.939], [9.266, 6.194, 11.559], [8.434, 2.083, 10.795], [7.586, 9.864, 11.238], [9.698, 4.675, 11.174], [1.323, 4.971, 5.759], [8.034, 4.657, 5.482], [4.728, 7.453, 5.906], [4.507, 6.543, 8.359], [7.152, 0.854, 8.606], [3.943, 8.838, 6.202], [2.598, 7.392, 9.931], [4.949, 4.838, 6.207], [10.029, 4.693, 9.588], [9.481, 3.463, 7.306], [6.614, 1.457, 5.409], [8.233, 0.871, 7.387], [0.058, 4.29, 5.02], [7.36, 10.065, 9.61], [2.803, 2.834, 12.222], [3.843, 7.886, 9.016], [1.112, 4.947, 7.387], [1.286, 8.006, 5.74], [9.871, 1.675, 10.178], [3.755, 1.996, 9.949], [4.82, 10.1, 5.775], [6.773, 6.34, 7.173], [8.554, 3.554, 11.467], [10.052, 7.718, 9.541], [9.26, 3.594, 5.688], [5.319, 1.043, 6.265], [2.756, 2.932, 9.066], [3.591, 8.212, 12.229], [3.095, 1.454, 11.334], [9.29, 6.03, 7.37], [9.034, 8.709, 5.661], [0.013, 8.662, 5.012], [8.076, 6.075, 6.289], [2.578, 8.879, 5.351], [1.52, 6.485, 5.262], [8.101, 0.973, 5.764], [6.225, 9.33, 11.976], [2.412, 7.263, 11.554], [9.879, 7.655, 11.152], [0.872, 7.76, 11.839], [3.565, 8.89, 7.78], [4.25, 2.17, 5.869], [4.063, 0.29, 11.908], [7.963, 0.868, 11.786], [6.863, 5.3, 25.282], [8.22, 4.668, 19.574], [4.151, 5.537, 25.382], [4.078, 6.206, 18.327], [9.06, 4.878, 16.97], [2.274, 0.738, 21.875], [2.829, 3.596, 22.248], [4.267, 1.635, 25.421], [8.175, 0.186, 25.424], [5.889, 3.38, 15.226], [7.578, 1.675, 20.314], [9.175, 8.624, 21.578], [2.224, 6.619, 17.772], [6.932, 7.228, 24.596], [1.368, 3.493, 23.813], [5.229, 7.25, 25.815], [10.448, 3.418, 25.401], [7.178, 9.146, 21.069], [10.026, 8.95, 19.686], [4.022, 1.867, 21.606], [9.93, 7.362, 17.805], [5.582, 9.361, 16.811], [8.205, 1.25, 23.085], [1.07, 8.895, 15.517], [9.525, 9.008, 25.217], [2.71, 6.575, 22.549], [3.932, 5.275, 21.562], [10.394, 7.15, 22.128], [9.199, 1.939, 21.462], [7.991, 7.986, 25.988], [8.278, 6.11, 23.451], [9.141, 5.037, 24.976], [5.658, 1.884, 23.988], [3.682, 8.358, 21.52], [2.681, 2.044, 24.34], [4.861, 5.324, 23.567], [1.792, 8.687, 20.805], [2.296, 4.95, 24.819], [2.945, 10.426, 25.581], [8.45, 8.941, 23.507], [6.353, 3.806, 23.834], [5.423, 0.541, 22.11], [3.208, 9.301, 23.287], [5.017, 1.948, 19.894], [10.224, 6.697, 25.462], [4.14, 8.864, 25.051], [1.227, 7.336, 19.303], [6.11, 0.077, 20.115], [4.598, 3.585, 25.896], [5.459, 10.445, 25.542], [7.986, 3.224, 24.88], [6.672, 10.028, 18.275], [10.496, 4.957, 23.348], [9.268, 5.447, 21.598], [7.932, 3.781, 22.007], [9.352, 1.729, 24.758], [1.438, 0.982, 16.316], [0.173, 0.28, 25.369], [5.291, 7.05, 21.451], [6.509, 3.48, 20.138], [6.795, 0.044, 23.916], [1.129, 0.02, 20.303], [9.625, 0.205, 14.466], [2.844, 7.278, 25.277], [1.654, 0.148, 23.848], [10.314, 5.915, 19.709], [1.26, 6.755, 24.07], [5.765, 8.699, 23.648], [0.206, 1.901, 23.222], [5.37, 3.565, 21.877], [0.802, 8.724, 24.184], [5.039, 4.919, 19.678], [5.153, 5.67, 13.582], [1.111, 3.15, 19.547], [2.307, 4.358, 19.901], [2.885, 6.799, 14.637], [6.485, 3.212, 17.974], [4.953, 7.861, 17.919], [3.844, 3.162, 17.051], [5.394, 8.01, 15.112], [1.592, 9.438, 18.332], [1.856, 9.885, 16.606], [0.593, 3.508, 18.017], [8.843, 5.864, 18.29], [4.694, 5.581, 16.374], [8.038, 6.912, 20.939], [9.599, 9.987, 17.21], [10.349, 1.547, 19.775], [2.267, 1.769, 19.538], [10.47, 3.625, 20.99], [4.518, 6.508, 14.884], [10.149, 10.45, 21.735], [7.302, 9.629, 15.546], [8.68, 0.163, 15.843], [6.669, 7.616, 21.09], [8.191, 1.733, 16.174], [7.406, 6.706, 18.021], [4.341, 9.64, 20.168], [5.375, 0.958, 16.43], [9.615, 8.818, 18.234], [5.42, 2.69, 16.676], [3.56, 9.713, 16.324], [3.14, 6.758, 20.095]]}, "structure_after_r2SCAN": {"cell_angstrom": [10.5, 10.5, 31.0], "elements": "O O O Si O O Si Si O O O O O O Si O O Si Si O O O Si O O Si Si Si Si O O O Si Si O O O O O O O O O Si O Si O O O O O O Si Si Si O Si O Si O Si O O Si O Si Si O O O O O O O Hf Hf O O O Hf O O O Hf O Hf Hf O O O O Hf O Hf O O Hf O Hf O Hf O O Hf O Hf O O O O O O Hf O O O O Hf Hf Hf O O O O O Hf O Hf O O O Hf Hf Hf O O Hf O Hf O O O O O O Tc O O O O O O O Tc O Tc O O O O O O Tc O O Tc Be O O O O Be Tc O O", "tags": "0101010001001100011110011111000000101000011100110011001110000000111100112121111221111222211111112111122221221222211122112221111212112112212211211111111111111111111111111111111", "positions_angstrom": [[1.491, 1.993, 8.634], [2.264, 4.136, 10.026], [9.067, 2.102, 5.128], [4.637, 9.294, 11.556], [9.126, 8.83, 7.286], [2.663, 5.712, 12.044], [10.117, 4.784, 8.01], [3.852, 3.66, 6.297], [1.049, 8.034, 7.352], [4.723, 8.825, 10.005], [8.272, 7.332, 5.285], [5.706, 0.946, 7.855], [7.37, 2.151, 9.561], [0.371, 10.099, 8.886], [5.2, 6.271, 6.912], [8.322, 10.027, 5.09], [3.523, 3.583, 7.857], [0.709, 0.975, 9.64], [2.107, 4.226, 11.631], [0.525, 4.226, 11.99], [8.816, 8.828, 11.542], [2.605, 4.09, 5.385], [10.39, 8.672, 8.288], [1.68, 0.745, 10.936], [9.264, 6.193, 11.554], [8.435, 2.082, 10.791], [7.586, 9.863, 11.235], [9.7, 4.676, 11.172], [1.323, 4.971, 5.759], [8.034, 4.657, 5.482], [4.728, 7.453, 5.906], [4.507, 6.543, 8.359], [7.152, 0.854, 8.606], [3.943, 8.838, 6.202], [2.601, 7.385, 9.932], [4.949, 4.838, 6.207], [10.033, 4.687, 9.588], [9.481, 3.463, 7.306], [6.614, 1.457, 5.409], [8.233, 0.871, 7.387], [0.058, 4.29, 5.02], [7.355, 10.065, 9.608], [2.804, 2.839, 12.222], [3.841, 7.884, 9.015], [1.112, 4.947, 7.387], [1.286, 8.006, 5.74], [9.87, 1.675, 10.174], [3.752, 2.001, 9.951], [4.82, 10.1, 5.775], [6.773, 6.34, 7.173], [8.559, 3.552, 11.466], [10.056, 7.716, 9.539], [9.26, 3.594, 5.688], [5.319, 1.043, 6.265], [2.755, 2.935, 9.066], [3.582, 8.217, 12.232], [3.098, 1.458, 11.336], [9.29, 6.03, 7.37], [9.034, 8.709, 5.661], [0.013, 8.662, 5.012], [8.076, 6.075, 6.289], [2.578, 8.879, 5.351], [1.52, 6.485, 5.262], [8.101, 0.973, 5.764], [6.222, 9.329, 11.973], [2.417, 7.26, 11.553], [9.879, 7.652, 11.147], [0.873, 7.748, 11.835], [3.565, 8.89, 7.78], [4.25, 2.17, 5.869], [4.064, 0.294, 11.909], [7.962, 0.866, 11.776], [6.312, 5.15, 25.615], [7.567, 4.515, 19.892], [3.6, 5.388, 25.715], [3.33, 5.759, 18.615], [8.286, 4.818, 17.276], [1.725, 0.618, 22.124], [2.243, 3.488, 22.56], [3.717, 1.485, 25.754], [7.624, 0.036, 25.757], [4.788, 2.48, 15.863], [6.964, 1.516, 20.693], [8.61, 8.477, 21.91], [1.51, 6.252, 18.074], [6.382, 7.078, 24.928], [0.818, 3.344, 24.146], [4.679, 7.1, 26.148], [9.898, 3.268, 25.734], [6.618, 8.996, 21.442], [9.446, 8.834, 19.994], [3.497, 1.714, 22.128], [9.241, 7.225, 18.132], [4.864, 9.082, 17.381], [7.649, 1.098, 23.427], [0.346, 8.625, 15.763], [8.975, 8.858, 25.55], [2.176, 6.477, 22.896], [3.391, 5.144, 21.928], [9.827, 6.991, 22.438], [8.651, 1.743, 21.788], [7.441, 7.836, 26.321], [7.728, 5.961, 23.784], [8.591, 4.887, 25.309], [5.108, 1.734, 24.321], [3.083, 8.198, 21.825], [2.131, 1.894, 24.673], [4.311, 5.175, 23.9], [1.233, 8.512, 21.044], [1.746, 4.8, 25.152], [2.395, 10.277, 25.914], [7.9, 8.791, 23.84], [5.802, 3.656, 24.167], [4.87, 0.302, 22.488], [2.651, 9.18, 23.603], [4.346, 1.785, 20.369], [9.674, 6.547, 25.794], [3.59, 8.714, 25.384], [0.606, 7.133, 19.577], [5.516, -0.095, 20.495], [4.048, 3.435, 26.229], [4.908, 10.295, 25.875], [7.436, 3.075, 25.213], [6.121, 9.632, 18.731], [9.946, 4.798, 23.663], [8.706, 5.285, 21.918], [7.35, 3.633, 22.366], [8.802, 1.58, 25.091], [0.94, 0.685, 16.491], [-0.377, 0.13, 25.702], [4.712, 6.912, 21.771], [5.935, 3.323, 20.562], [6.244, -0.105, 24.249], [0.557, -0.161, 20.564], [8.712, 0.182, 14.818], [2.294, 7.128, 25.61], [1.104, -0.002, 24.181], [9.676, 5.754, 20.016], [0.71, 6.605, 24.403], [5.215, 8.549, 23.981], [-0.341, 1.752, 23.558], [4.814, 3.415, 22.289], [0.252, 8.574, 24.517], [4.442, 4.697, 20.075], [5.449, 5.446, 14.153], [0.407, 2.878, 19.714], [1.581, 4.085, 20.021], [3.074, 6.661, 14.808], [5.811, 2.874, 18.392], [4.095, 7.505, 18.229], [3.099, 3.391, 17.881], [5.482, 7.726, 15.831], [1.028, 9.164, 18.494], [1.3, 9.57, 16.758], [-0.252, 3.262, 18.24], [8.146, 5.762, 18.639], [4.463, 5.255, 16.777], [7.461, 6.756, 21.281], [8.768, 9.787, 17.471], [9.667, 1.286, 20.063], [1.513, 1.48, 19.524], [9.839, 3.41, 21.24], [4.611, 6.265, 15.351], [9.638, 10.276, 22.096], [6.244, 10.18, 16.022], [7.885, 0.251, 16.271], [6.1, 7.474, 21.431], [7.831, 1.851, 16.765], [6.705, 6.62, 18.468], [3.785, 9.431, 20.445], [4.082, 0.647, 17.776], [8.942, 8.696, 18.556], [4.419, 2.347, 17.482], [2.966, 9.28, 16.32], [2.508, 6.481, 20.407]]}, "run_times": ["melt and quench of 2 cells with the learned potential PET-MAD, 64 runs (175 atoms): 2,237 to 7,540 s each on 4 vCPUs (AMD EPYC, Intel Xeon).", "r²SCAN relaxation, 126 runs (175 atoms): 213 to 1,659 s each on 16 vCPUs (AMD EPYC, Intel Xeon).", "HSE06 single point, 3 runs (175 atoms): 982 to 1,616 s each on 16 vCPUs (AMD EPYC, Intel Xeon)."]}